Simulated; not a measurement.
{"formula": "InAlO3", "space_group": "P6_3/mmc", "property": "point defect", "of": {"defect": "interstitial H"}, "method": {"name": "DD-RSH-CAM supercell at one k-point, with the atoms held where r²SCAN left them after a search in PBEsol, and corrected for its size", "program": "VASP 6.6.1, with our DFT code for the band gap and the permittivities, and pydefect 0.10.1 for the correction", "known_error": "Hydrogen's levels were 0.13 eV from measured ones on average in eight semiconductors, though in wide gaps it came out deep where a shallow state is also seen."}, "notes": ["Charges from +1 to −1 were calculated, in a supercell of 90 atoms whose images lie 9.8 Å apart. There, at one mean-value k-point, away from Γ, VASP relaxed twelve defect structures with PBEsol, and then, with r²SCAN, the best at each charge that the defect held. A relaxation stops, often at its first step in the second functional, once it is predicted to gain under 4 meV more in the first or 8 meV in the second, and that gain is counted. One that runs out of steps may have up to 50 meV left. The size correction (after Kumagai and Oba) uses a static permittivity of 8.9 to 11.7 by axis.", "Only its likeliest places were calculated, so a lower one may have been missed. Only the nearest neighbours are listed, so longer bonds may be left out.", "In our tests on nine oxides of Zn, Cd or main-group metals, DD-RSH-CAM's gap was always wider than the measured one, by 0.7 eV on average. So this gap may be too wide, and levels may lie nearer one edge or both than is given.", "The remaining notes are on the crystal's structure and ground state.", "The gap in r²SCAN is typically 20 to 30% too narrow, by our tests."], "structure": {"cell": {"a": 3.251, "c": 11.871}, "sites": [["In", "2a", 0, 0, 0], ["Al", "2c", "1/3", "2/3", 0.25], ["O", "2b", 0, 0, 0.25], ["O", "4f", "1/3", "2/3", 0.0917]], "relaxed_in": "r²SCAN", "starting_structure": "a calculated one from the Materials Project"}, "values": {"host_band_gap_eV": 5.55, "stable_charges": [1, -1], "transition_levels": [{"charges": "+1/-1", "above_valence_band_eV": 4.93, "below_conduction_band_eV": 0.62}]}, "ground_state": {"method": "r²SCAN", "program": "our DFT code", "energy_above_hull_meV_per_atom": 32, "magnetic_order": "none"}, "notes_on_the_results": {"notes": ["VASP then ran DD-RSH-CAM on three of the defect's structures and on the perfect cell, with the atoms held. Those are the states that were stable in r²SCAN or might become so, and the hybrid hasn't tested any other charge. The valence-band top is the perfect cell's highest level, moved by r²SCAN's step from its k-point to the true top, and the gap of 5.5 eV is DD-RSH-CAM's by our DFT code. DD-RSH-CAM's share of exact exchange falls from 100% at short range to 28% at long range, which is the inverse of the crystal's electronic permittivity, and is half way between at 0.3 Å.", "As the Fermi level rises through the gap, the defect's charge goes from +1 to −1. (+1/−1) lies 4.93 eV above the valence-band top and 0.62 eV below the conduction-band bottom. It takes more than one electron at once (negative U), and there the charge 0 lies 0.58 eV higher by a hydrogen-like estimate.", "Counting from the valence-band top, the study from r²SCAN's energies, in HSE06's gap of 4.1 eV, has (+1/−1) at 3.71 eV. That puts (+1/−1) 0.34 eV below HSE06's conduction-band bottom.", "At a charge of +1, it has 1 O at 0.98 Å. At a charge of −1, it has 3 Al at 1.73 Å and 3 O at 2.07 Å.", "The remaining notes are on the crystal's structure and ground state.", "An estimate puts this formula's other structure higher. It rests on a stored DFT result in our DFT code's r²SCAN+rVV10, shifted by a fit to the scale of our DFT code's r²SCAN. Only the shift depends on a structure that a learned potential relaxed."]}, "run_times": {"this_property": ["Our DFT code, r²SCAN DFPT permittivity and Born charges with their ground state (10 atoms, 98 k-points, further k-points of its own for the field's response): 10 s on 4 vCPUs (AMD EPYC 9R45).", "Our DFT code, RPA@r²SCAN dielectric matrix at one q-point with its ground state (10 atoms, 9 k-points, 975 empty bands, 150 eV screening cutoff): 5 s on 16 vCPUs (AMD EPYC).", "Our DFT code, DD-RSH-CAM single point (10 atoms, 72 k-points): 9 s on 16 vCPUs (Intel Xeon).", "Our DFT code, DD-RSH-CAM's screened stand-in single point with band energies (10 atoms, 72 k-points, bands at 1 k-point): 36 s on 16 vCPUs (AMD EPYC).", "Our DFT code, r²SCAN single point (10 atoms, 98 k-points): 3 s on 4 vCPUs (AMD EPYC 9R45).", "Our DFT code, HSE06 single point with band energies (10 atoms, 72 k-points, bands at 1 k-point): 7 s on 16 vCPUs (AMD EPYC).", "Our DFT code, r²SCAN single point with band energies (10 atoms, 243 k-points, bands at 4 k-points): 6 s on 4 vCPUs (AMD EPYC 7R13).", "Our DFT code, r²SCAN DFPT Γ-point phonons, permittivity and Born charges with their ground state (10 atoms, 98 k-points, further k-points of its own for the field's response): 20 s on 4 vCPUs (AMD EPYC 9R45).", "pydefect, finite-size charge corrections, 15 runs: 2 to 4 s each on 4 vCPUs, summing to 35 s.", "Its runs, timed or not, include those on the perfect crystal, and the semilocal search for the defect's structures."]}}